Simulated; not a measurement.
{"formula": "Y3Ru2Ag", "space_group": "P4/mmm", "property": "optical response and colour of a metal", "method": {"name": "r²SCAN", "program": "dft", "known_error": "In our tests on 21 metals, its reflectance near 633 nm missed the measured one by 4 percentage points in the median, but by 19 to 28 in copper, TiN and AuAl₂, and in an earlier test by 38 in VN."}, "notes": ["The spectrum is that of independent particles, without local fields or spin–orbit coupling. The free electrons' damping isn't calculated, but taken as 0.1 eV. The transitions between bands are smeared by 0.1 eV, and their lifetimes, which would smooth peaks and dips, are left out.", "A reflectance is a flat surface's at normal incidence, and the colour is that of its mirror reflection in daylight. They and ε are means over polarisations. The film is free-standing and has that mean ε, and the sunlight is AM1.5G. The sphere is far smaller than the wavelength, and a value for a range is a mean over photon energy. The dip is the lowest clear local minimum from 390 to 750 nm, and its place is only rough.", "The lowest plasmon is taken as the first energy at which ε₁ rises through zero with an ε₂ under 2, or under 5 if that zero is sharp. The strongest peak of energy loss can lie far higher. Over 8 eV ε₁ often grazes zero, so the plasmon can be many eV wide, and another zero could have counted. Its energy hasn't been tested against measurement."], "values": {"unscreened_plasma_energy_of_free_electrons_eV": 4.28, "least_unscreened_plasma_energy_over_polarisations_eV": 3.56, "polarisation_of_plasmon_and_onset": "along c", "lowest_plasmon_eV": 11.54, "interband_onset_eV": null, "reflectance_percent": {"450 nm": 44, "550 nm": 48, "633 nm": 51, "650 nm": 52}, "permittivity_at_633_nm": {"ε1": -1.9, "ε2": 13}, "dip_in_reflectance": {"wavelength_nm": 410, "reflectance_percent": 38}, "interband_ε2": {"0.5 eV": 93, "0.75 eV": 48, "1 eV": 27, "1.25 eV": 23, "1.5 eV": 17, "2 eV": 13, "3 eV": 9.4, "5 eV": 8.3}, "plasmonic_quality_−ε1/ε2_at_633_nm": 0.15, "colour_CIELAB": {"L*": 75, "a*": -1, "b*": 5, "C*": 5}, "sunlight_absorbed_by_an_opaque_piece_percent": 41, "daylight_through_a_10_nm_film_percent": 33, "width_of_hyperbolic_range_eV": 0.0, "absorption_of_a_small_sphere_in_water_um2_per_um3": {"400 to 700 nm": 21, "700 to 1350 nm": 6.2}, "mean_interband_ε2_from_800_to_2500_nm": 37}, "structure": {"cell": {"a": 3.417, "c": 10.797}, "sites": [["Y", "1a", 0, 0, 0], ["Y", "2g", 0, 0, 0.3099], ["Ru", "2h", 0.5, 0.5, 0.1628], ["Ag", "1d", 0.5, 0.5, 0.5]], "relaxed_in": "r²SCAN", "starting_structure": "a calculated one from the Alexandria database"}, "ground_state": {"method": "r²SCAN", "program": "dft", "energy_above_hull_meV_per_atom": 0, "magnetic_order": "none"}, "notes_on_the_results": {"notes": ["The free electrons' plasma energy is 4.28 eV (3.6 across c and 5.4 along c). The plasmon is given for light polarised along c, where the crystal conducts best. That polarisation's ε₁ first rises through zero at 2.69 eV, but with an ε₂ of 6.3 that is too damped to count as a plasmon. The lowest zero that is sharp, or has little loss, is the plasmon at 11.54 eV.", "Up to 8 eV, the mean ε₂ of the transitions between bands has a local peak of 13 at 4.2 eV. For light polarised along c, the ε₂ of the transitions between bands is already over 1 at 0.3 eV, the lowest energy that is looked at, so no onset is given. A clear window, in which it stays under 1 just above the plasmon, is looked for only where the plasmon lies under 5 eV.", "At 633 nm, depending on the polarisation, it reflects 48% across c and 56% along c, a contrast of 8 points.", "The absorption of a small sphere of it in water has no strong, clear peak between 0.5 and 5 eV, but rises to 68 μm² per μm³ by 5 eV. The sphere's plasmon needs ε₁ near −3.5 and a small ε₂.", "From 1.98 eV to 2.51 eV, ε₁ is negative for one polarisation and positive for another, and that is the widest of several such stretches. But to count as hyperbolic it has to be larger in size than ε₂ in both, and no such range is 0.05 eV wide. Within that stretch it comes nearest at 2.28 eV, where ε is 1.8 + 15i across c and −3.5 + 9.8i along c."]}, "run_times": {"this_property": ["r²SCAN single point with independent-particle optics (6 atoms, 486 k-points, 105 bands, k·p interpolation between the k-points): 57 s on 4 vCPUs (AMD EPYC)."]}}